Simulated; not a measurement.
{"film": "amorphous In–Ga–Zn oxide (In:Ga:Zn = 10:1:1)", "defect": "one H in an oxygen vacancy", "series": "Single H atoms in oxygen vacancies in amorphous In–Ga–Zn oxide (In:Ga:Zn = 10:1:1), from site to site", "method": "Plane-wave PAW DFT in our DFT code, at the one k-point (¼, ¼, ¼) and at the film's own fixed lattice. r²SCAN found the structures, with the middle of a smooth cutoff at 330 eV in the searches and then at 540 eV. HSE06, DD-PBE0 and HISS are single points at those structures, at 510 eV. DD-PBE0 has 1/ε∞ = 0.25 of exact exchange, by the film's calculated ε∞, and HISS is a double range-separated hybrid. An even number of electrons was relaxed without spin, and then tested for a lower magnetic state in r²SCAN, but in the hybrids only at saddles with a narrow gap. \"HSE06, relaxed\" is no single point, but has each structure converged again in HSE06. At each charge DFT relaxed starting structures about the site, and for a full shell that stayed there a learned potential proposed more. The lowest form at the site was taken, which needn't be the lowest in the cell. Where hops were searched, it then settled, step by step, into any lower minimum that it reaches with its electrons kept, either over less than 0.2 eV or, if that minimum is no hop away, by a way no higher than its lowest hop. Values are for the settled form unless they say otherwise. Only forms with the H on metal were searched, and a hydroxyl beside trapped electrons may lie lower. Further electrons count as the defect's if a metal within 4.2 Å of the H has a good share of them, so their trap may be a new bond beside it. Some starts at −1 moved metals or an O by 1 to 3 Å to make room for one, and how fast such a form arises is unknown. The learned potential followed up only the first round of those starts, and only where that gave a new or lower form. A formation energy has the Fermi level at the conduction edge, counts O from ½O₂ and H from ½H₂ at rest, and has Kumagai and Oba's correction for a charge's images. A level (q/q′) is the Fermi level at which those charges tie. Levels are counted from the same method's conduction edge in the perfect cell, with its atoms at rest, so a negative one is in the gap and a positive one in the band. That edge is at Γ, from a 2×2×2 mesh. Electrons that spread over more than a quarter of the atoms are the band's, and give no value. Atoms' shares and charges, lengths and harmonic wavenumbers are r²SCAN's. A free energy adds the ideal gas and three modes for each atom that comes or goes, and no other change in the film's vibrations or edges. To see whether the glass itself had relaxed, each full shell's form was undone, with any missing O put back in the best of up to 25 holes. A form one hop away wasn't, and may include such a gain. It's the end of one of the lowest few hops, and others may end lower. In, Ga and Zn count as bonded to O within 2.65, 2.35 and 2.5 Å, and to H within 2.45, 2.2 and 2.25. A bond to O is broken or made if it passes that by 0.15 Å on both sides. Coordinates are in Å from the O, the vacant site, the H or the middle of two H.", "film's_making": "The film is modelled by 7 cubic, periodic and stoichiometric cells of 177 atoms, with no surface and no hydrogen of their own. A learned potential cooled each from a melt, at 30 K/ps from 1,900 to 700 K, at no pressure. Most compositions were cooled more slowly, but those like this one then tend to crystallise. 1 more of this film's cells was dropped for beginning to crystallise. r²SCAN relaxed the cells to zero pressure, though a cube keeps a shear stress of about 1 GPa, and aged them: it put a vacancy (neutral, and +2) or a proton at each O, or a hydride beside each metal atom, relaxed, undid that and relaxed again, and kept any form that was over 0.04 eV lower with no O–O or metal–metal bond. A wider search can still find lower ones. A sputtered or ALD film isn't made so, and its structure may differ.", "known_errors": "At 34 sites r²SCAN's search was repeated with twice the effort and another seed. Of their 60 forms, 49 kept their energy within 0.05 eV. Seven came out lower, by up to 0.4 eV (about 30% of r²SCAN's gap), and four higher, by up to 0.75. Forms in five compositions were relaxed again in cells eight times as large, in r²SCAN at the lower cutoff and with no new search. Some bare vacancies then gave their electrons to the band, and fell by 0.4 to 1.5 eV (30% of r²SCAN's gap or more), so the small cell can hold forms that a film wouldn't. They were all three neutral ones whose filled level lay within 0.3 eV of the conduction edge, three of 13 from there to 0.7, and seven of nine at +1 within 0.6, but none of 13 deeper forms. With electrons kept at the defect, 39 levels moved by 0.05 eV (root mean square; 4% of that gap), and 81 formation energies by 0.06, but 20 others, in which more than five atoms move over 0.5 Å, by 0.18 (15%). At the same structures, 16 r²SCAN levels differed in VASP by 0.04 eV, and 40 formation energies by 0.07 (root mean squares; 3 and 5% of the gap). From each method's conduction edge, 29 levels lay on average 0.57 eV higher in r²SCAN than in the RPA with G₀W₀'s edge, and 0.40 higher in HSE06 (19 and 14% of G₀W₀'s gap). DD-PBE0's and HISS's differed from the RPA's by 2 and 5% of it (root mean squares), though their gaps are 17% wider. Those tests were made before starts that rearrange the film were added at −1. With about twice the starts, that form's energy then stayed within 0.05 eV at 11 of 16 sites, fell at two, by up to 0.7 eV (about half of r²SCAN's gap), and rose at three, by up to 0.5. In cells eight times as large, 20 forms with two electrons trapped beside one H were relaxed again too. Five of the nine whose filled level lay over r²SCAN's conduction edge or within 0.3 eV of it gave them to the band, but none of 11 deeper ones. With their electrons kept, their levels moved by 0.05 eV (root mean square; 3% of r²SCAN's gap). ", "lab_check": "We found no measured thermodynamic level or formation energy of this defect in an amorphous film, so those and their trends with composition are unchecked. In crystalline ZnO, r²SCAN makes H on an O site a shallow donor, as is observed. Five of hydrogen's harmonic wavenumbers in crystalline ZnO and In₂O₃ were 5.3% from measured ones in r²SCAN (root mean square, with the stretches' anharmonicity taken out), which just misses our bar of 5%. This defect's two were 8% low and 5% high. HSE06's gap of amorphous InGaZnO₄ is 21% under measured ones, and DD-PBE0's and HISS's are 8 to 9% over.", "cell": {"atoms": "In60 Ga6 Zn6 O105", "side_Å": 13.31, "film's_density_g/cm³": 6.57}, "site": "cell 2, site 94 (In3), an O that was chosen at random, apart from its cell's others", "that_O_in_the_perfect_film": {"its_metals_(and_how_many_O_each_has)": "In at 2.07 Å (5 O), In at 2.10 Å (6 O), In at 2.16 Å (6 O)", "Bader_charge_e": -1.28, "electron's_potential_energy_over_the_mean_at_O_eV": 0.43, "atoms_within_3.5_Å_xyz": "O 0.00 0.00 0.00; In 0.52 1.86 -0.73; In 0.11 -1.64 -1.31; In 0.40 -0.99 1.88; O 0.07 -2.87 0.55; O 2.46 -0.81 1.51; O -0.54 -0.39 -2.97; O 2.66 1.57 -0.76; O 0.20 3.02 1.00; O 2.26 -1.73 -1.49; O -2.16 -2.13 -1.31; O -1.67 -1.64 2.37; O -1.45 2.61 -1.60; In 3.45 -0.37 -0.29"}, "cell's_gap_eV": {"r²SCAN": 1.1, "HSE06": 2.11, "DD-PBE0": 2.8, "HISS": 3.0, "HSE06, relaxed": 2.17}, "calculated_static_permittivity_in_the_correction": 14.6, "charges": [{"charge": "+1", "starting_structures": "25", "hydrogen_is": "H on metal", "hydrogen": [{"nearest_O_Å": 2.782, "its_metals": "In at 1.90 Å (4 O), In at 2.12 Å (5 O)", "Bader_charge_e": -0.47}], "from_the_chosen_site_Å": 0.31, "film's_change": {"furthest_move": "In by 0.18 Å"}, "atoms_within_3.5_Å_xyz": "H 0.00 0.00 0.00; In 0.47 1.76 -0.52; In 0.05 -1.82 -1.09; In 0.36 -1.25 2.29; O -0.58 -0.52 -2.67; O 0.03 -2.88 0.81; O 2.29 -0.83 1.73; O 2.59 1.42 -0.51; O 0.11 2.79 1.26; O 2.18 -1.85 -1.23; O -1.52 2.49 -1.33; O -2.19 -2.27 -1.02; In 3.40 -0.51 -0.05", "H's_wavenumbers_cm⁻¹": [1229, 724, 642], "formation_energy_eV": {"r²SCAN": 2.67, "HSE06": 2.64, "DD-PBE0": 2.95, "HISS": 3.25, "HSE06, relaxed": 2.67}, "of_which_the_images'_correction_in_r²SCAN_eV": 0.1, "a_lower_form_one_hop_away": {"hop": "from H on metal to a hydroxyl", "barrier_in_r²SCAN_eV": 1.27, "formation_energy_eV": {"r²SCAN": 2.59, "HSE06": 2.48, "DD-PBE0": 2.81, "HISS": 3.27, "HSE06, relaxed": 2.52}}, "to_add_for_a_free_energy_eV": {"for its O, against 0.2 bar of O₂": {"100 °C": -0.38}, "for its H, against 0.05 bar of H₂": {"100 °C": 0.27, "250 °C": 0.39}, "note": "Those two gases can't be in equilibrium together. In H₂, water sets a far lower potential for O, which wasn't calculated."}}, {"charge": "0", "starting_structures": "8, of which 7 gave electrons to the conduction band", "hydrogen_is": "H on metal", "hydrogen": [{"nearest_O_Å": 2.774, "its_metals": "In at 1.89 Å (4 O), In at 2.12 Å (5 O)", "Bader_charge_e": -0.48}], "trapped_electrons": {"of_the_highest_filled_level": "Ga with 3 O has 29% (and gains 0.54 e)"}, "from_the_chosen_site_Å": 0.3, "film's_change": {"furthest_move": "O by 1.54 Å", "move_over_0.5_Å": "1 O", "bonds_broken": "1 In–O and 1 Ga–O", "bonds_made": "1 In–O"}, "trapped_electrons'_Kohn–Sham_level_eV": {"r²SCAN": -0.08, "HSE06": -0.53, "DD-PBE0": -1.18, "HISS": -1.1, "HSE06, relaxed": -0.52}, "formation_energy_eV": {"r²SCAN": 5.63, "HSE06": 5.65, "DD-PBE0": 5.66, "HISS": 6.14, "HSE06, relaxed": 5.64}}, {"charge": "−1", "starting_structures": "106, of which 82 gave electrons to the conduction band and 1 trapped their charge elsewhere in the film", "hydrogen_is": "H on metal", "hydrogen": [{"nearest_O_Å": 2.51, "its_metals": "In at 1.78 Å (5 O), In at 2.43 Å (4 O)", "Bader_charge_e": -0.45}], "trapped_electrons": {"of_the_highest_filled_level": "In with 4 O has 17% (and gains 0.68 e), In with 4 O has 14% (and gains 0.54 e)", "closest_of_those_metals": "In–In at 2.92 Å, against 3.58 in the perfect film"}, "from_the_chosen_site_Å": 1.29, "film's_change": {"furthest_move": "O by 1.72 Å", "move_over_0.5_Å": "3 O", "bonds_broken": "2 In–O and 1 Zn–O", "bonds_made": "3 In–O"}, "atoms_within_3.5_Å_xyz": "H 0.00 0.00 0.00; In 0.69 -1.40 0.86; In 0.76 1.13 -2.01; O 0.56 2.43 -0.26; In 1.00 1.83 1.67; O 1.01 -0.02 2.55; O -1.42 -2.09 1.31; In 0.50 -1.75 -2.43; O 2.75 -1.23 0.33; O 0.34 -3.14 -0.69; O -2.40 2.49 -0.02", "H's_wavenumbers_cm⁻¹": [1576, 595, 556], "trapped_electrons'_Kohn–Sham_level_eV": {"r²SCAN": -0.08, "HSE06": -0.64, "DD-PBE0": -1.3, "HISS": -1.2, "HSE06, relaxed": -0.66}, "formation_energy_eV": {"r²SCAN": 5.14, "HSE06": 4.78, "DD-PBE0": 4.48, "HISS": 4.77, "HSE06, relaxed": 4.74}, "of_which_the_images'_correction_in_r²SCAN_eV": 0.09, "to_add_for_a_free_energy_eV": {"for its O, against 0.2 bar of O₂": {"100 °C": -0.38}, "for its H, against 0.05 bar of H₂": {"100 °C": 0.28}, "note": "Those two gases can't be in equilibrium together. In H₂, water sets a far lower potential for O, which wasn't calculated."}}], "level_(+1/−1)_from_the_conduction_edge_eV": {"r²SCAN": 1.23, "HSE06": 1.07, "DD-PBE0": 0.76, "HISS": 0.76, "HSE06, relaxed": 1.03}, "that_level_with_the_lower_forms_one_hop_away_eV": {"r²SCAN": 1.28, "HSE06": 1.15, "DD-PBE0": 0.84, "HISS": 0.75, "HSE06, relaxed": 1.11}, "stable_charge_at_the_conduction_edge,_before_any_hop": {"r²SCAN": "+1", "HSE06": "+1", "DD-PBE0": "+1", "HISS": "+1", "HSE06, relaxed": "+1"}, "those_methods_agree_on_it": true, "formation_energy_of_this_site's_vacancy_with_no_H,_before_any_settling_elsewhere,_by_charge_eV": {"+2": {"r²SCAN": 2.51, "HSE06": 2.62, "DD-PBE0": 3.24, "HISS": 3.68}, "0": {"r²SCAN": 3.48, "HSE06": 3.28, "DD-PBE0": 3.31, "HISS": 3.75, "HSE06, relaxed": 3.28}}, "energy_of_filling_it_from_H₂,_for_each_H,_with_electrons_at_the_conduction_edge_eV": {"from charge 0 to +1": {"r²SCAN": -0.81, "HSE06": -0.64, "DD-PBE0": -0.36, "HISS": -0.49, "HSE06, relaxed": -0.61}, "from charge +2 to +1": {"r²SCAN": 0.16, "HSE06": 0.03, "DD-PBE0": -0.28, "HISS": -0.43}}, "notes": ["At charge 0, in r²SCAN, HSE06 and relaxed HSE06, the highest filled level lies over the conduction edge or within 0.6 eV of it, so in a larger cell the band may take its electrons.", "At charge −1, in r²SCAN, the highest filled level lies over the conduction edge or within 0.3 eV of it, so in a larger cell the band may take its electrons.", "At charge −1, the film doesn't go back once the defect is undone, but in r²SCAN stays 0.43 eV over where it began."], "note_on_the_runs": "A run of rough relaxations has up to four, with the time of all and the steps of the longest.", "run_times": ["rough r²SCAN relaxations of a search, in our DFT code, 12 runs (177 atoms): 32 to 366 s each on 8 vCPUs (AMD EPYC, Intel Xeon).", "relaxations with a learned potential, and not DFT, 2 runs (177 atoms): 7 to 8 s each on one shared H100.", "rough r²SCAN relaxations of a search, in our DFT code, 55 runs (177 atoms): 111 to 3,164 s each on 4 vCPUs (AMD EPYC, AMD EPYC 9755, Intel Xeon).", "r²SCAN relaxation and single point, in our DFT code, 6 runs (177 atoms): 201 to 672 s each on 8 vCPUs (AMD EPYC, AMD EPYC 9755, Intel Xeon).", "single points in HSE06, DD-PBE0, HISS, with the search for lower states, in our DFT code, 3 runs (177 atoms): 58 to 160 s each on one H100.", "HSE06 relaxation and single point, in our DFT code, 3 runs (177 atoms): 28 to 52 s each on one H100.", "single points in HSE06, DD-PBE0, HISS, with the search for lower states, in our DFT code, 2 runs (177 atoms): 40 to 41 s each on one H200.", "HSE06 relaxation and single point, in our DFT code, 2 runs (177 atoms): 22 to 27 s each on one H200.", "r²SCAN force constants by finite differences, in our DFT code, 3 runs (177 atoms): 304 to 368 s each on 8 vCPUs (AMD EPYC, Intel Xeon).", "the molecule O₂ in each method, in our DFT code (2 atoms): 82 s on one H200.", "the molecule H₂ in each method, in our DFT code (2 atoms): 65 s on one H200.", "single points in r²SCAN, HSE06, DD-PBE0, HISS, with the search for lower states, in our DFT code (177 atoms): 156 s on one H200.", "single points in HSE06, with the search for lower states, in our DFT code (177 atoms): 43 s on one H200."]}